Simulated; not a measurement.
{"material": "amorphous P₀.₉Y₀.₁O₂.₄ on GaN", "family": "amorphous insulators on GaN and silicon carbide", "design": {"channel": "GaN", "host": "P", "guest": "Y", "share": 0.1, "nitrogen": 0}, "what": "one cell of amorphous P₀.₉Y₀.₁O₂.₄", "formula": "Y3O77P29", "method": "Quenched from the melt with the learned potential PET-MAD, which also gave the vibrations, and relaxed with its cell in r²SCAN (our DFT code). The gap with vibrations is from one snapshot, so its difference from the gap at rest is noisy. A gap is at Γ. It passes over one filled level for every 20 anions, and up to as many empty ones that are spread over fewer than ten atoms. The optical permittivity is from r²SCAN in VASP.", "check_against_measurements": {"summary": "Barriers for holes were compared with 18 photoemission values from three groups, mostly of simple oxides on GaN. A change of insulator within one group's values was 0.63 eV off, against 1.03 eV for predicting no change, but among the metal oxides alone it was hardly better than predicting no change. Barriers for electrons failed the same check (1.6 eV off, no better than no change), and oxynitrides, the interface's own dipole and the other properties are unchecked.", "properties": {"barrier for holes": {"bar": "missed, with an error in a change of 0.63 eV, where 0.5 was allowed and predicting no change gives 1.03", "least_change_taken_as_resolved": "0.65 eV"}}, "failed": {"barrier for electrons": "an error in a change of 1.63 eV, against a bar of 0.50 and 1.60 for predicting no change"}}, "known_limit": "Against 12 measured cases on GaN and SiC, ten of this method's conduction edges were within about 0.8 eV, as often high as low. MgO's was about 3 eV too low, and that of an oxide of Al and Ti 1.5 eV too high. So a change in the barrier for electrons between insulators was no better than predicting none.", "caveats": ["By our own rule, a cell is partly crystallised if its cations' strongest Bragg peak is over half a perfect crystal's. Glassy ones have 0.15 to 0.4 of it, and some lie between.", "The hybrid's gaps of these glasses can miss those of real films by about 2 eV either way. Silica's is 9.9 eV against a measured 8.9 (Afanas'ev and Stesmans, 2000), and MgO's barriers on GaN are 2.3 eV for holes and 0.1 for electrons, against a measured 1.2 and 2.8 (Supardan and colleagues, 2019)."], "quench_ps": 13.8, "partly_crystallised": false, "density_g_cm3": 1.897, "optical_permittivity_zz": 1.911, "gap_ev": {"r2scan": 4.644, "hse06": 5.755, "dielectric_dependent_pbe0": 9.456, "dielectric_dependent_pbe0_with_vibrations": 8.478}, "cations": {"P": {"anions_around": 4.0, "median_bond_angstrom": 1.558}, "Y": {"anions_around": 6.667, "median_bond_angstrom": 2.303}}, "largest_force_left_ev_angstrom": 0.302, "structure_from_learned_potential": {"lattice_angstrom": [[13.206, 0.0, 0.0], [0.0, 13.206, 0.0], [0.0, 0.0, 13.206]], "sites_fractional": [["P", 0.4128, 0.5706, 0.7344], ["O", 0.9055, 0.2681, 0.0008], ["O", 0.5348, 0.6223, 0.3669], ["P", 0.4826, 0.3128, 0.2944], ["O", 0.3108, 0.9044, 0.472], ["O", 0.2291, 0.1958, 0.3474], ["O", 0.6947, 0.594, 0.2509], ["O", 0.9083, 0.1236, 0.5692], ["O", 0.6468, 0.8074, 0.0084], ["O", 0.2059, 0.3628, 0.4354], ["O", 0.2193, 0.7139, 0.3332], ["O", 0.8978, 0.4334, 0.4387], ["O", 0.8023, 0.2721, 0.4404], ["O", 0.3584, 0.6015, 0.2572], ["O", 0.4196, 0.6932, 0.7082], ["P", 0.9376, 0.5433, 0.1642], ["O", 0.2474, 0.5404, 0.4043], ["O", 0.541, 0.4087, 0.279], ["P", 0.7755, 0.0591, 0.1861], ["P", 0.3552, 0.926, 0.3742], ["O", 0.7698, 0.2938, 0.1381], ["P", 0.4905, 0.0248, 0.6149], ["P", 0.2693, 0.1132, 0.2795], ["O", 0.6516, 0.0772, 0.1771], ["O", 0.7162, 0.233, 0.9695], ["O", 0.6777, 0.2901, 0.7868], ["O", 0.9173, 0.8044, 0.4634], ["O", 0.9323, 0.298, 0.2508], ["P", 0.5309, 0.6825, 0.6603], ["Y", 0.524, 0.5567, 0.2046], ["O", 0.3509, 0.0425, 0.3363], ["O", 0.9868, 0.0549, 0.7297], ["O", 0.8429, 0.9788, 0.4226], ["P", 0.215, 0.809, 0.2567], ["P", 0.8525, 0.9037, 0.5059], ["O", 0.8668, 0.4498, 0.1445], ["O", 0.7718, 0.3951, 0.2966], ["O", 0.5503, 0.7139, 0.146], ["O", 0.633, 0.9954, 0.0075], ["O", 0.4112, 0.5528, 0.8514], ["P", 0.3854, 0.2609, 0.1528], ["P", 0.8134, 0.2274, 0.0429], ["O", 0.757, 0.8603, 0.5497], ["O", 0.928, 0.621, 0.4426], ["P", 0.4734, 0.6055, 0.9457], ["P", 0.0829, 0.9816, 0.2648], ["P", 0.6282, 0.4621, 0.9803], ["O", 0.5786, 0.0698, 0.6709], ["O", 0.0238, 0.5596, 0.1003], ["P", 0.6919, 0.9067, 0.9443], ["O", 0.7074, 0.446, 0.4698], ["O", 0.3668, 0.3376, 0.2447], ["P", 0.5797, 0.0086, 0.1125], ["P", 0.4874, 0.7032, 0.4284], ["P", 0.1648, 0.2434, 0.4496], ["O", 0.3207, 0.1613, 0.1871], ["P", 0.7687, 0.6734, 0.2307], ["O", 0.4942, 0.8116, 0.3942], ["O", 0.5099, 0.9124, 0.604], ["O", 0.0723, 0.4986, 0.4319], ["O", 0.635, 0.4809, 0.09], ["O", 0.1449, 0.884, 0.3153], ["O", 0.6375, 0.9025, 0.8454], ["O", 0.0051, 0.7314, 0.3042], ["O", 0.4785, 0.714, 0.9293], ["O", 0.591, 0.8973, 0.1658], ["O", 0.3646, 0.2879, 0.0492], ["O", 0.8012, 0.9099, 0.952], ["O", 0.1529, 0.4431, 0.2622], ["O", 0.7973, 0.9518, 0.1772], ["O", 0.9302, 0.9356, 0.5885], ["P", 0.6786, 0.3164, 0.8923], ["O", 0.189, 0.0455, 0.232], ["O", 0.9593, 0.5265, 0.2832], ["O", 0.209, 0.2012, 0.5401], ["O", 0.4976, 0.2403, 0.1916], ["O", 0.0304, 0.955, 0.1726], ["O", 0.2022, 0.7857, 0.1513], ["O", 0.5869, 0.5526, 0.9182], ["O", 0.042, 0.0383, 0.3528], ["O", 0.3672, 0.674, 0.4382], ["O", 0.327, 0.8635, 0.2767], ["O", 0.4034, 0.0781, 0.5742], ["O", 0.5214, 0.6845, 0.5424], ["O", 0.8081, 0.1254, 0.2713], ["O", 0.8621, 0.638, 0.1657], ["O", 0.4805, 0.2554, 0.388], ["P", 0.7789, 0.3796, 0.4202], ["P", 0.1706, 0.4527, 0.3697], ["O", 0.7313, 0.4242, 0.9284], ["O", 0.7301, 0.767, 0.1715], ["O", 0.338, 0.5136, 0.6791], ["O", 0.8129, 0.7213, 0.331], ["P", 0.9059, 0.0444, 0.6532], ["O", 0.5315, 0.5655, 0.6952], ["P", 0.6234, 0.7939, 0.1209], ["P", 0.3029, 0.6298, 0.3493], ["Y", 0.9122, 0.142, 0.4054], ["P", 0.843, 0.3505, 0.2126], ["O", 0.799, 0.0235, 0.6919], ["O", 0.4437, 0.5539, 0.0422], ["O", 0.4745, 0.0393, 0.1114], ["O", 0.5744, 0.3585, 0.9457], ["P", 0.9242, 0.728, 0.3782], ["O", 0.8096, 0.1168, 0.0808], ["O", 0.6136, 0.7465, 0.696], ["Y", 0.6695, 0.9203, 0.684], ["P", 0.9624, 0.5175, 0.3986], ["O", 0.0566, 0.2449, 0.4183]]}, "structure_after_r2scan": {"lattice_angstrom": [[13.75, 0.605, 1.318], [0.605, 12.484, 0.548], [1.318, 0.548, 12.394]], "sites_fractional": [["P", 0.3808, 0.5724, 0.8336], ["O", 0.9756, 0.2874, 0.9161], ["O", 0.4927, 0.6583, 0.4139], ["P", 0.5056, 0.2911, 0.3527], ["O", 0.1958, 0.875, 0.4646], ["O", 0.2203, 0.174, 0.3529], ["O", 0.7027, 0.6082, 0.2718], ["O", 0.8902, 0.1157, 0.5546], ["O", 0.6475, 0.8104, 0.9981], ["O", 0.1663, 0.3225, 0.4772], ["O", 0.2126, 0.675, 0.3202], ["O", 0.8847, 0.3979, 0.4248], ["O", 0.783, 0.2488, 0.4061], ["O", 0.3728, 0.5481, 0.3145], ["O", 0.3421, 0.7006, 0.808], ["P", 0.973, 0.5541, 0.145], ["O", 0.2089, 0.5109, 0.4482], ["O", 0.5469, 0.3978, 0.3317], ["P", 0.8416, 0.0497, 0.1321], ["P", 0.2953, 0.8824, 0.4031], ["O", 0.8391, 0.3026, 0.0891], ["P", 0.4588, 0.1135, 0.5337], ["P", 0.2866, 0.089, 0.2912], ["O", 0.7265, 0.0896, 0.1198], ["O", 0.7941, 0.2466, 0.925], ["O", 0.7289, 0.3338, 0.7552], ["O", 0.8653, 0.7754, 0.496], ["O", 0.9633, 0.2782, 0.2228], ["P", 0.4388, 0.719, 0.7167], ["Y", 0.547, 0.5664, 0.2532], ["O", 0.3325, 0.9976, 0.3658], ["O", 0.8347, 0.0657, 0.7617], ["O", 0.842, 0.9645, 0.4149], ["P", 0.2472, 0.7747, 0.2292], ["P", 0.8061, 0.898, 0.5186], ["O", 0.9352, 0.4532, 0.1042], ["O", 0.8034, 0.4006, 0.2588], ["O", 0.5625, 0.7469, 0.1899], ["O", 0.7157, 0.989, 0.9615], ["O", 0.4047, 0.5573, 0.9508], ["P", 0.4309, 0.2513, 0.2094], ["P", 0.8902, 0.2381, 0.9798], ["O", 0.6998, 0.8739, 0.5482], ["O", 0.8846, 0.5943, 0.4363], ["P", 0.4837, 0.6248, 0.9939], ["P", 0.1284, 0.9845, 0.2077], ["P", 0.6519, 0.4668, 0.991], ["O", 0.4748, 0.1249, 0.6489], ["O", 0.0599, 0.5974, 0.0798], ["P", 0.7078, 0.8884, 0.8886], ["O", 0.6977, 0.4436, 0.4429], ["O", 0.393, 0.3028, 0.3272], ["P", 0.6515, 0.0398, 0.0644], ["P", 0.4045, 0.7054, 0.4849], ["P", 0.1278, 0.2017, 0.4639], ["O", 0.3798, 0.139, 0.2222], ["P", 0.7771, 0.6859, 0.2308], ["O", 0.3834, 0.8305, 0.4616], ["O", 0.5279, 0.0173, 0.4931], ["O", 0.0394, 0.4732, 0.4452], ["O", 0.6539, 0.4807, 0.1069], ["O", 0.1563, 0.8573, 0.2466], ["O", 0.6308, 0.9222, 0.8217], ["O", 0.9945, 0.7293, 0.3184], ["O", 0.4842, 0.7336, 0.9426], ["O", 0.6203, 0.9343, 0.1493], ["O", 0.4208, 0.3174, 0.1108], ["O", 0.8019, 0.8288, 0.8529], ["O", 0.1791, 0.4218, 0.2814], ["O", 0.8641, 0.9351, 0.1209], ["O", 0.8481, 0.9267, 0.6172], ["P", 0.7319, 0.3387, 0.8694], ["O", 0.2404, 0.033, 0.2127], ["O", 0.9834, 0.5092, 0.2682], ["O", 0.1406, 0.127, 0.5557], ["O", 0.5372, 0.2213, 0.2443], ["O", 0.1174, 0.9986, 0.0947], ["O", 0.2923, 0.7411, 0.1222], ["O", 0.5882, 0.5559, 0.9364], ["O", 0.0602, 0.0262, 0.3051], ["O", 0.304, 0.6562, 0.477], ["O", 0.3243, 0.8227, 0.2912], ["O", 0.3617, 0.1366, 0.5027], ["O", 0.4023, 0.6888, 0.6085], ["O", 0.8547, 0.1068, 0.2265], ["O", 0.8768, 0.6356, 0.1645], ["O", 0.5219, 0.2284, 0.4564], ["P", 0.775, 0.3671, 0.393], ["P", 0.1535, 0.4237, 0.3993], ["O", 0.7577, 0.4537, 0.91], ["O", 0.7446, 0.7758, 0.1488], ["O", 0.3261, 0.4922, 0.8019], ["O", 0.8062, 0.7427, 0.3258], ["P", 0.8213, 0.0596, 0.6492], ["O", 0.4875, 0.6037, 0.7512], ["P", 0.6363, 0.8145, 0.1214], ["P", 0.2809, 0.5931, 0.3801], ["Y", 0.9174, 0.1232, 0.3778], ["P", 0.8906, 0.348, 0.1737], ["O", 0.7137, 0.0762, 0.6299], ["O", 0.4718, 0.5898, 0.1127], ["O", 0.5642, 0.1106, 0.0531], ["O", 0.6275, 0.352, 0.9597], ["P", 0.8981, 0.7213, 0.389], ["O", 0.8985, 0.1184, 0.0213], ["O", 0.4888, 0.8179, 0.6976], ["Y", 0.589, 0.9833, 0.6561], ["P", 0.9466, 0.4925, 0.393], ["O", 0.0404, 0.2285, 0.4118]]}, "run_times": ["r²SCAN and HSE06 on the channel's crystal in our DFT code (4 atoms): 11 s on 16 vCPUs (Intel Xeon).", "melt, quench and vibrations of the glass with PET-MAD, 6 runs (109 atoms): 833 to 933 s each on 4 vCPUs (Intel Xeon).", "r²SCAN relaxation of the glass in our DFT code, 6 runs (109 atoms): 561 to 1,799 s each on 16 vCPUs (AMD EPYC, Intel Xeon).", "levels of the glass in our DFT code, once with HSE06 and twice with dielectric-dependent PBE0, 6 runs (109 atoms): 258 to 382 s each on 16 vCPUs (AMD EPYC, Intel Xeon).", "melt and quench of the insulator on the channel with PET-MAD, 10 runs (286 atoms): 1,004 to 1,960 s each on 16 vCPUs (AMD EPYC, Intel Xeon).", "r²SCAN relaxation of the stack in our DFT code, 10 runs (376 atoms): 551 to 1,233 s each on 16 vCPUs (AMD EPYC, Intel Xeon)."]}